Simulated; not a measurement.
{"formula": "Ce2Pt2In", "space_group": "P4/mbm", "property": "plasma frequency and Fermi velocity", "method": {"name": "r²SCAN", "program": "The DFT code and BoltzTraP2 26.3.1", "known_error": "In our tests on 28 metals, its plasma frequencies missed the measured ones by 13% in the median and were mostly too high, most of all in the magnets Fe and FeSn, at 1.7 and 2.6 times the measured."}, "notes": ["BoltzTraP2 interpolated the bands from 11501 irreducible k-points. The sums over the Fermi surface are at 300 K, without spin–orbit coupling. The plasma frequency is Drude's, unscreened. All electrons are taken to have one mean free path λ, which isn't calculated. Correlations that make electrons heavier are left out.", "These are the figures of the magnetic order that is given, and can change much with that order.", "Where Ce's 4f states lie at the Fermi level, their correlation can make the real velocity and plasma frequency far lower.", "The remaining notes are on the crystal's structure and ground state.", "r²SCAN leaves the 4f electron of trivalent Ce at the Fermi level, which can make an insulator a metal. A partly filled 4f shell has several states in r²SCAN, and a calculation can end in one that is up to 0.1 eV per atom above the lowest.", "r²SCAN can give a metal moments that are too large, or that the real one lacks, and can choose the wrong order."], "caution": "The crystal's structure or ground state is in some doubt; see the notes after the results.", "structure": {"cell": {"a": 7.853, "c": 3.818}, "sites": [["Ce", "4g", 0.1729, 0.6729, 0], ["Pt", "4h", 0.3689, 0.8689, 0.5], ["In", "2b", 0, 0, 0.5]], "relaxed_in": "r²SCAN", "starting_structure": "a calculated one from the Materials Project"}, "values": {"plasma_frequency_eV": 2.22, "rms_fermi_velocity_1e5_m_per_s": 1.89, "resistivity_times_mean_free_path_1e-16_ohm_m2": 22.9, "lowest_plasma_frequency_eV": 2.04, "highest_plasma_frequency_eV": 2.53, "resistivity_times_mean_free_path_along_best_axis_1e-16_ohm_m2": 19.4, "resistivity_times_mean_free_path_along_worst_axis_1e-16_ohm_m2": 25.2}, "ground_state": {"method": "r²SCAN", "program": "dft", "energy_above_hull_meV_per_atom": 2, "magnetic_order": "antiferromagnetic"}, "notes_on_the_results": {"notes": ["The plasma frequency is 2.04 eV in the ab plane and 2.53 along c, with a root mean square of 2.22. On their own k-mesh, these sums have 1.24 states per eV and atom at the Fermi level.", "The resistivity times λ is 25.2 × 10⁻¹⁶ Ω m² in the ab plane and 19.4 along c, with a harmonic mean of 22.9.", "The remaining notes are on the crystal's structure and ground state.", "In its magnetic order, a distortion shifts atoms by up to 0.02 Å, which is averaged out in the structure that is given."]}, "run_times": {"this_property": ["r²SCAN single point with band energies, 64 runs (20 atoms, 256 k-points, spin-polarised): from 8.3 min (bands at 31 k-points) to 18 min (bands at 268 k-points) on 16 vCPUs (AMD EPYC), summing to 12 h.", "BoltzTraP2, band interpolation and Boltzmann transport, 5 runs (20 atoms, 32 bands): from 5 s (31 irreducible k-points) to 18 s (1,272 irreducible k-points) on 4 vCPUs (AMD EPYC), summing to 42 s.", "BoltzTraP2, band interpolation and Boltzmann transport, 2 runs (20 atoms, 32 bands): 74 s (4,122 irreducible k-points) and 8.5 min (11,501 irreducible k-points) on 32 vCPUs (Intel Xeon).", "Together these used 203 vCPU-hours."]}}